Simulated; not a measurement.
{"material": "amorphous Hf₅₆Zr₃₆Sr₈ oxynitride with 45% N", "family": "amorphous high-κ oxides", "design": {"base": "Hf", "second": "Sr", "second_percent": 8, "third": "Zr", "third_percent": 36, "fourth": null, "fourth_percent": 0, "nitrogen": 45}, "nominal_atomic_percent": {"Hf": 21.81, "N": 27.47, "O": 33.58, "Sr": 3.12, "Zr": 14.02}, "method": "One cell of this glass, which learned potentials quenched from the melt and DFT then relaxed. One cell's values scatter about the glass's. Springs kept the hot anions from pairing. So fast a quench leaves more disorder than a real glass has, and the composition may really crystallise or unmix. VASP then calculated the cells in r²SCAN+rVV10 at one k-point, without spin. A cell counts as relaxed if no force is over 0.15 eV/Å. A learned potential proposes how the ions follow a strain or a field, and directions in which it slides are pinned. That can leave one cell's modulus a fifth too high. The moduli are Voigt's averages, an upper bound. Neighbours are counted within 1.32 times the cation's usual distance to its three nearest anions, and their means are over the cations. The mean bond length averages each kind of bond's median. The formation energy is from the elements' crystals and molecules, whose runs had their own cutoff and k-meshes, with no correction. The electrons' responses are plain r²SCAN's. The spectrum is of independent electrons on a finer mesh, with the empty bands raised by HSE06's shift. Tauc's line is fitted where α is 30,000 to 200,000 per cm, and no gap is given where it ends well below the cells' lowest transitions. The index is at 633 nm, from ε∞ in a finite field, with that spectrum's dispersion.", "check_against_measurements": {"summary": "Against measurements on dense films and bulk glasses of oxides and oxynitrides, this method's mean error, and its root-mean-square error in a change, were: density 1% low and 5% (45 cases); Young's modulus 18% low and 21% (29 cases); index 1% high and 3% (34 cases); dielectric constant κ 3% low and 37% (76 cases); Tauc gap 13% low and 23% (31 cases, and 1 with no value). Over amorphous materials of all sorts, they were 1% high and 2% for 50 bond lengths, and 1% high and 13% for 53 coordination numbers. No formation energy or thermal conductivity was compared.", "properties": {"density": {"bar": "met", "least_change_taken_as_resolved": "12%"}, "Young's modulus": {"bar": "missed, with an error in a change of 21% (23% among films), against a bar of 11% and 64% for predicting no change", "least_change_taken_as_resolved": "26%"}, "refractive index": {"bar": "missed, with an error in a change of 4.1% among films, against a bar of 3.5% and 19% for predicting no change", "least_change_taken_as_resolved": "7%"}, "dielectric constant κ": {"bar": "missed, with an error in a change of 37% (45% among films), against a bar of 15% and 90% for predicting no change", "least_change_taken_as_resolved": "57%"}, "Tauc gap": {"bar": "missed, with an error in a change of 23%, against a bar of 9% and 39% for predicting no change", "least_change_taken_as_resolved": "26%"}, "mean bond length": {"bar": "missed, with an error in a change of 2.7% among films, against a bar of 2% and 22% for predicting no change", "least_change_taken_as_resolved": "4%"}, "mean coordination number": {"bar": "missed, with an error in a change of 13% (15% among films), against a bar of 10% and 69% for predicting no change", "least_change_taken_as_resolved": "17%"}}}, "known_limit": "In the comparison with measurements, five of nine films with much La or Zr had a calculated κ of 1.6 to 1.8 times the measured one, though two of LaLuO₃ had a third too little. So a rise in κ that comes from adding either may not be real.", "atoms_in_the_cell": {"Hf": 22, "N": 28, "O": 33, "Sr": 3, "Zr": 14}, "density_g_per_cm3": 7.9, "youngs_modulus_gpa": 146.309, "mean_coordination": 5.872, "mean_bond_length_angstrom": 2.186, "formation_energy_ev_per_atom": -2.717, "bulk_modulus_gpa": 127.667, "shear_modulus_gpa": 55.886, "failures": [], "structure_from_the_learned_potential": {"cubic_cell_side_angstrom": 11.048, "positions_angstrom": {"Hf": [[1.394, 1.087, 9.191], [3.22, 6.462, 4.84], [5.973, 1.042, 3.439], [7.274, 4.715, 9.414], [7.142, 10.25, 10.603], [3.706, 8.967, 2.436], [5.806, 4.641, 3.317], [10.651, 4.71, 4.852], [3.575, 5.8, 8.927], [2.188, 3.447, 3.361], [6.185, 7.473, 0.78], [4.304, 2.989, 0.223], [1.018, 6.819, 7.585], [7.358, 2.147, 0.968], [9.928, 1.549, 3.259], [1.55, 8.615, 10.298], [5.871, 5.35, 6.656], [10.021, 9.499, 8.283], [8.732, 6.3, 2.862], [7.988, 3.186, 5.697], [7.7, 9.641, 2.638], [6.497, 7.907, 8.632]], "N": [[6.453, 3.205, 10.503], [6.793, 0.218, 1.588], [5.952, 2.892, 2.309], [10.756, 9.561, 10.759], [5.657, 5.949, 8.72], [10.427, 5.775, 6.682], [7.431, 1.257, 6.816], [7.367, 4.094, 7.485], [5.596, 8.843, 10.245], [3.138, 2.547, 1.868], [3.977, 9.027, 4.902], [4.246, 0.081, 2.804], [8.189, 9.177, 9.057], [8.088, 1.654, 4.18], [7.969, 8.674, 0.843], [2.957, 9.697, 0.505], [1.401, 2.47, 7.757], [3.239, 1.317, 10.428], [10.864, 7.748, 8.927], [6.829, 10.276, 4.502], [3.793, 5.549, 6.722], [3.501, 4.774, 10.801], [8.58, 4.822, 4.326], [10.08, 3.01, 6.261], [1.636, 5.006, 8.249], [2.764, 7.68, 8.67], [10.713, 0.345, 7.905], [8.126, 7.909, 3.977]], "O": [[4.945, 1.117, 5.312], [0.564, 1.055, 1.896], [5.936, 0.431, 9.4], [1.264, 4.796, 2.224], [0.16, 3.012, 3.764], [4.43, 2.983, 7.567], [2.114, 10.191, 8.941], [2.524, 7.382, 3.112], [1.361, 6.929, 0.274], [5.356, 6.443, 4.707], [10.469, 6.633, 4.083], [1.851, 7.682, 5.949], [4.099, 10.872, 7.667], [8.51, 0.74, 10.707], [4.237, 7.253, 1.158], [5.783, 8.602, 2.547], [7.622, 6.662, 10.217], [9.609, 9.008, 6.324], [5.301, 8.623, 7.139], [2.337, 2.125, 5.108], [10.383, 0.278, 4.838], [1.816, 10.525, 6.053], [9.232, 2.527, 1.575], [7.195, 7.042, 6.616], [2.021, 10.229, 3.137], [3.778, 4.924, 3.297], [6.025, 3.855, 5.142], [9.443, 4.226, 9.456], [0.031, 1.769, 10.403], [6.842, 5.889, 2.034], [1.797, 4.84, 5.052], [9.497, 10.657, 2.439], [9.706, 6.288, 1.086]], "Sr": [[0.418, 8.983, 4.221], [10.83, 4.043, 0.505], [8.77, 1.856, 8.721]], "Zr": [[9.016, 7.15, 5.738], [2.754, 3.68, 6.714], [9.431, 7.713, 10.727], [4.07, 10.516, 9.859], [3.281, 0.078, 4.67], [10.798, 4.102, 7.929], [8.357, 0.057, 5.536], [5.454, 1.289, 7.377], [3.187, 9.103, 7.029], [2.565, 0.584, 1.528], [10.269, 0.242, 0.568], [5.954, 8.456, 5.086], [0.482, 1.254, 6.269], [2.681, 5.94, 1.325]]}}, "structure_relaxed_by_dft": {"cubic_cell_side_angstrom": 11.032, "positions_angstrom": {"Hf": [[1.351, 1.062, 9.131], [3.219, 6.494, 4.844], [5.975, 1.069, 3.44], [7.255, 4.689, 9.393], [7.129, 10.24, 10.59], [3.692, 8.95, 2.436], [5.801, 4.645, 3.312], [10.657, 4.711, 4.786], [3.552, 5.773, 8.955], [2.208, 3.432, 3.392], [6.151, 7.458, 0.791], [4.301, 2.989, 0.244], [1.016, 6.792, 7.584], [7.365, 2.161, 0.967], [9.93, 1.534, 3.236], [1.567, 8.606, 10.286], [5.825, 5.316, 6.657], [10.01, 9.499, 8.314], [8.714, 6.282, 2.835], [7.973, 3.171, 5.663], [7.689, 9.614, 2.642], [6.477, 7.879, 8.625]], "N": [[6.432, 3.185, 10.488], [6.793, 0.216, 1.589], [5.91, 2.891, 2.29], [10.758, 9.612, 10.61], [5.631, 5.914, 8.71], [10.43, 5.77, 6.63], [7.445, 1.254, 6.82], [7.372, 4.086, 7.464], [5.594, 8.829, 10.238], [3.111, 2.546, 1.867], [3.962, 8.945, 4.879], [4.255, 0.068, 2.821], [8.163, 9.171, 9.045], [8.086, 1.627, 4.167], [7.98, 8.636, 0.853], [2.946, 9.684, 0.494], [1.39, 2.474, 7.736], [3.243, 1.319, 10.416], [10.816, 7.695, 8.906], [6.825, 10.242, 4.526], [3.752, 5.583, 6.713], [3.463, 4.769, 10.837], [8.578, 4.763, 4.238], [10.07, 3.019, 6.23], [1.62, 4.969, 8.277], [2.746, 7.649, 8.676], [10.714, 0.354, 7.856], [8.066, 7.864, 3.986]], "O": [[4.974, 1.144, 5.306], [0.568, 1.042, 1.879], [5.934, 0.442, 9.394], [1.199, 4.798, 2.311], [0.206, 2.935, 3.826], [4.468, 3.074, 7.552], [2.148, 10.153, 8.898], [2.481, 7.377, 3.114], [1.316, 6.936, 0.304], [5.351, 6.412, 4.707], [10.425, 6.648, 4.066], [1.836, 7.699, 5.969], [4.117, 10.88, 7.621], [8.487, 0.761, 10.695], [4.202, 7.237, 1.17], [5.778, 8.607, 2.51], [7.602, 6.655, 10.163], [9.532, 9.033, 6.326], [5.27, 8.593, 7.139], [2.395, 2.123, 5.11], [10.377, 0.262, 4.818], [1.824, 10.514, 6.028], [9.24, 2.55, 1.568], [7.177, 7.027, 6.621], [2.042, 10.224, 3.131], [3.766, 4.925, 3.306], [6.034, 3.846, 5.125], [9.404, 4.239, 9.459], [0.022, 1.776, 10.367], [6.817, 5.875, 2.01], [1.791, 4.841, 5.064], [9.488, 10.627, 2.408], [9.672, 6.211, 1.041]], "Sr": [[0.449, 8.997, 4.255], [10.876, 4.028, 0.465], [8.777, 1.86, 8.711]], "Zr": [[9.005, 7.161, 5.739], [2.747, 3.693, 6.718], [9.397, 7.645, 10.689], [4.065, 10.532, 9.825], [3.342, 0.046, 4.696], [10.724, 4.121, 7.892], [8.367, 0.026, 5.548], [5.473, 1.334, 7.386], [3.185, 9.086, 7.045], [2.563, 0.582, 1.538], [10.255, 0.244, 0.549], [5.966, 8.419, 5.095], [0.512, 1.277, 6.198], [2.625, 5.943, 1.381]]}}, "run_times": ["melt and quench on the learned potential PET-MAD-S 1.6 (with VASP's single points, to correct its pressure), 6 runs (100 to 103 atoms): 10,131 to 13,325 s each on 4 vCPUs (AMD EPYC).", "r²SCAN+rVV10 relaxation in VASP, 6 runs (100 to 103 atoms): 281 to 1,862 s each on 16 vCPUs (AMD EPYC, Intel Xeon).", "r²SCAN response to a field in VASP, 4 runs (100 to 103 atoms): 1,172 to 2,588 s each on 16 vCPUs (AMD EPYC, Intel Xeon).", "r²SCAN+rVV10 force constants in VASP, 4 runs (100 to 103 atoms): 473 to 819 s each on 16 vCPUs (AMD EPYC).", "r²SCAN+rVV10 elastic constants in VASP, 6 runs (100 to 103 atoms): 718 to 1,952 s each on 16 vCPUs (AMD EPYC, Intel Xeon).", "HSE06 levels in VASP, 4 runs (100 to 103 atoms): 171 to 562 s each on 16 vCPUs (AMD EPYC, Intel Xeon).", "r²SCAN optical spectrum in VASP, 4 runs (100 to 103 atoms): 710 to 1,442 s each on 16 vCPUs (AMD EPYC, Intel Xeon)."]}